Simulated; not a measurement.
{"formula": "BiCuPtS3", "space_group": "P2_12_12_1", "property": "point defect", "of": {"defect": "Sn on Bi's site"}, "method": {"name": "r²SCAN supercell at one k-point, searched from several starting structures in PBEsol, corrected for its size, and set against HSE06's band edges", "program": "VASP 6.6.1, with our DFT code for the band edges and the permittivity, and pydefect 0.10.1 for the correction", "known_error": "Twenty donors' levels were 0.15 eV from measured ones on average, but the seven deeper than 0.1 eV were 0.4 off and the worst 1.4; formation energies were 0.5 eV off for Schottky and Frenkel pairs, nearly all in halides, and a like calculation of neutral oxygen vacancies was 0.8 eV off."}, "notes": ["Charges from +1 to −1 were calculated, in a supercell of 96 atoms whose images lie 12.6 Å apart. There, at one mean-value k-point, away from Γ, VASP relaxed eight defect structures with PBEsol, and then, with r²SCAN, the best at each charge that the defect held. A relaxation stops, often at its first step in the second functional, once it is predicted to gain under 4 meV more in the first or 8 meV in the second, and that gain is counted. One that runs out of steps may have up to 50 meV left. The size correction (after Kumagai and Oba) uses a static permittivity of 26 to 30 by axis.", "This method has missed carriers that trap themselves on low-spin Co in its oxides, so it may miss one on Pt here, and a level near a band edge may in truth be deeper.", "The remaining notes are on the crystal's structure and ground state.", "The ground state's band edges weren't searched for again with spin–orbit coupling, so its gap with that may be too wide. The ground state's two gaps alone don't show whether spin–orbit coupling has inverted the bands.", "r²SCAN puts Cu's and Ag's filled d levels too high, so such a compound's gap is typically 0.6 to 1.1 eV too narrow, and can close.", "With spin–orbit coupling a gap in r²SCAN is usually too narrow, unless the bands are inverted, so it needn't be nearer the real one than the gap without."], "caution": "Some of these results are doubtful; see the notes after them.", "values": {"host_band_gap_eV": 1.28, "stable_charges": [0, -1], "transition_levels": [{"charges": "0/-1", "above_valence_band_eV": 0.08, "below_conduction_band_eV": 1.19, "kind": "probably a shallow acceptor"}], "formation_energy_with_fermi_level_at_valence_band_top_eV": {"0": 0.93, "-1": 1.02}, "formation_energy_with_fermi_level_in_mid_gap_eV": 0.38, "growth_for_these_energies": {"favours_the_defect": "most", "chemical_potentials_from_elements_at_0_K_eV": {"Sn": -0.89, "Bi": -0.63}, "in_equilibrium_with": ["solid PtS from the Materials Project", "solid Cu₃SnS₄ from Alexandria", "solid PtSnS (structure by analogy)", "solid PtSnS₄ from OQMD"]}, "unpaired_electrons": {"0": 1, "-1": 0}}, "structure": {"cell": {"a": 4.951, "b": 7.755, "c": 12.642}, "sites": [["Bi", "4a", 0.0901, 0.1191, 0.1307], ["Cu", "4a", 0.0226, 0.119, 0.4389], ["Pt", "4a", 0.0049, 0.6324, 0.7496], ["S", "4a", 0.2342, 0.6357, 0.9127], ["S", "4a", 0.2392, 0.1266, 0.9109], ["S", "4a", 0.2379, 0.3809, 0.704]], "relaxed_in": "r²SCAN", "starting_structure": "a calculated one from the Materials Project"}, "ground_state": {"method": "r²SCAN", "program": "our DFT code", "energy_above_hull_meV_per_atom": 0, "magnetic_order": "none"}, "notes_on_the_results": {"notes": ["Aligned by the mean electrostatic potential, HSE06's valence-band top lies 0.56 eV below r²SCAN's, and its conduction-band bottom 0.04 eV above r²SCAN's, whose gap is 0.67 eV with the supercell's settings. These values leave out spin–orbit coupling, which narrows the ground state's gap by 0.21 eV. Unless it is said below, a deep level stays put while those edges move, so its depth changes by that edge's shift.", "At a charge of 0 the hole has a wide orbital made of the band's own states, so that hole's energy is counted from the valence-band top, and moves with it from r²SCAN to HSE06.", "At a charge of −1, it has 4 S at 2.67 to 2.96 Å and 2 Pt at 3.13 to 3.17 Å, where Bi had 4 S at 2.68 to 2.88 Å and 2 Pt at 3.16 to 3.21 Å. At a charge of 0, with one unpaired electron and 30% of the atoms' spin on one Sn, one S, two Pt and one Cu, it has 4 S at 2.63 to 2.90 Å and 2 Pt at 3.15 to 3.19 Å, where Bi had 4 S at 2.68 to 2.88 Å and 2 Pt at 3.16 to 3.21 Å.", "With the Fermi level at the valence-band top, the formation energy is 1.01 eV at a charge of +1. By these runs that charge is never stable, and in a larger cell the defect may not keep it.", "With the Fermi level less than 0.26 eV below the conduction-band bottom its energy is below zero, so it would form until it had pushed the Fermi level back.", "The level (0/−1) is probably shallow, since nearly all of its depth is the correction for the cell's size. Only the nearest neighbours are listed, so longer bonds may be left out."]}, "run_times": {"this_property": ["Our DFT code, r²SCAN single point (24 atoms, 24 k-points): 28 s on 4 vCPUs (AMD EPYC).", "Our DFT code, HSE06 single point with band energies (24 atoms, 54 k-points, bands at 7 k-points): 7.6 min on 32 vCPUs (AMD EPYC).", "Our DFT code, r²SCAN single point with band energies (24 atoms, 48 k-points, bands at 4 k-points): 53 s on 4 vCPUs (AMD EPYC).", "Our DFT code, r²SCAN DFPT Γ-point phonons, permittivity and Born charges with their ground state (24 atoms, 96 k-points, 288-point k-mesh for the density and further k-points of its own for the field's response): 14 min on 16 vCPUs (AMD EPYC).", "pydefect, finite-size charge corrections, 8 runs: 2 to 3 s each on 4 vCPUs (AMD EPYC), summing to 18 s.", "Its runs, timed or not, include those on the perfect crystal, and any on an element, but not those behind its hull of competing phases."]}}